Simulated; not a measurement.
{"formula": "HfMo2O8", "space_group": "P-3m1", "property": "Seebeck coefficient against doping and temperature", "of": {"carriers": "electrons"}, "method": {"name": "Boltzmann equation at a constant relaxation time, on HSE06's bands with spin–orbit coupling, as our own script fitted them to its levels and r²SCAN's", "program": "The DFT code and BoltzTraP2 26.3.1", "known_error": "In our only tests with gaps over 1 eV in r²SCAN, on three oxides and TiCoSb, whose gaps reach 2.2 eV, it fell short of all 14 measured coefficients, typically by a third."}, "notes": ["BoltzTraP2 interpolated the bands from 65 k-points that symmetry leaves distinct, and misses further points near the edges by about 3 meV.", "Each mass is that of one parabolic band with as many electrons and the same conductivity or Seebeck coefficient.", "While one sign of carrier conducts, the coefficient depends on how the relaxation time changes with energy, and not on its length. The second set of values has scattering in proportion to the density of states, which in doped crystals missed measurements by more, nearly always falling short, and sometimes had the wrong sign.", "Doping only moves the Fermi level in the static crystal's bands, which is crude at 10²¹ per cm³. Phonon drag and polarons are left out, and whether the crystal can be so doped or so heated isn't calculated.", "The remaining notes are on the crystal's structure and ground state.", "In a wide-gap oxide of Ti, V, Nb, Ta, Mo or W, the gap in r²SCAN+rVV10 is typically 0 to 15% below the measured edge of absorption, by our tests."], "caution": "Some of these results are doubtful; see the notes after them.", "structure": {"cell": {"a": 5.878, "c": 5.637}, "sites": [["Hf", "1a", 0, 0, 0], ["Mo", "2d", "1/3", "2/3", 0.3065], ["O", "2d", "1/3", "2/3", 0.6082], ["O", "6i", 0.1669, 0.8331, 0.2066]], "relaxed_in": "r²SCAN+rVV10", "starting_structure": "a calculated one from the Open Quantum Materials Database"}, "values": {"net_doping_per_cm3": [1e+18, 1e+19, 1e+20, 1e+21], "seebeck_coefficient_microvolt_per_K": {"300 K": [-542, -347, -172, -65], "600 K": [-659, -461, -271, -113], "900 K": [-721, -523, -328, -150]}, "seebeck_coefficient_with_scattering_by_density_of_states_microvolt_per_K": {"300 K": [-468, -273, -104, -33], "600 K": [-576, -379, -192, -65], "900 K": [-642, -444, -252, -92]}, "seebeck_coefficient_by_axis_microvolt_per_K": {"a": {"300 K": [-544, -349, -174, -66], "600 K": [-661, -463, -273, -114], "900 K": [-722, -524, -329, -151]}, "c": {"300 K": [-499, -302, -114, 2], "600 K": [-575, -377, -183, -29], "900 K": [-630, -432, -237, -78]}}, "conductivity_over_relaxation_time_1e18_per_ohm_m_s": {"300 K": [0.028, 0.28, 2.7, 22], "600 K": [0.025, 0.25, 2.4, 21], "900 K": [0.022, 0.22, 2.2, 20]}, "conductivity_over_relaxation_time_by_axis_1e18_per_ohm_m_s": {"a": {"300 K": [0.041, 0.4, 3.9, 33], "600 K": [0.036, 0.36, 3.5, 32], "900 K": [0.033, 0.33, 3.2, 29]}, "c": {"300 K": [0.0035, 0.035, 0.27, 0.6], "600 K": [0.0018, 0.018, 0.16, 0.54], "900 K": [0.0011, 0.011, 0.097, 0.48]}}, "fermi_level_above_the_conduction_band_bottom_eV": {"300 K": [-0.1, -0.03, 0.04, 0.19], "600 K": [-0.26, -0.14, -0.01, 0.17], "900 K": [-0.45, -0.27, -0.08, 0.15]}, "conductivity_mass_in_electron_masses": {"300 K": [1.0, 1.0, 1.1, 1.3], "600 K": [1.1, 1.1, 1.2, 1.3], "900 K": [1.3, 1.3, 1.3, 1.4]}, "seebeck_mass_in_electron_masses": {"300 K": [1.5, 1.5, 1.6, 2.2], "600 K": [1.8, 1.8, 1.9, 2.1], "900 K": [1.9, 1.9, 2.0, 2.0]}, "highest_power_factor_over_relaxation_time_1e10_W_per_m_K2_s": {"300 K": 9.7, "600 K": 28, "900 K": 44}, "doping_at_that_power_factor_per_cm3": {"300 K": 7e+20, "600 K": 7e+20, "900 K": 9e+20}, "seebeck_coefficient_at_that_power_factor_microvolt_per_K": {"300 K": -79, "600 K": -132, "900 K": -156}, "with_a_coefficient_of_at_least_100_microvolt_per_K": {"highest_power_factor_over_relaxation_time_1e10_W_per_m_K2_s": {"300 K": 9.4}, "doping_at_that_power_factor_per_cm3": {"300 K": 4e+20}, "seebeck_coefficient_at_that_power_factor_microvolt_per_K": {"300 K": -101}}, "gap_of_these_bands_eV": 4.73}, "ground_state": {"method": "r²SCAN+rVV10", "program": "dft", "energy_above_hull_meV_per_atom": 27, "magnetic_order": "none"}, "notes_on_the_results": {"notes": ["The bands are r²SCAN's, corrected by a fit to HSE06's own levels at 38 k-points. Near the edges the fit misses a point that is left out of it by about 2 meV, on average.", "The bands have a gap of 4.73 eV, against a gap of 3.71 eV in r²SCAN with spin–orbit coupling.", "Within 0.3 eV of their bottom, the conduction bands have minima at Γ (one valley) and at Γ (one valley, 0.13 eV higher).", "The values without an axis are for grains of all orientations side by side. It can conduct under 5% as well along c as it does at best, so the coefficient there is of little use.", "The highest power factor is sought among the dopings of 10¹⁷ to 10²¹ per cm³ that give the coefficient the carriers' own sign, and leave the Fermi level within 0.5 eV of the gap. At 300 K its coefficient is under 100 μV/K in size, so the carriers' own conduction of heat would leave a poor thermoelectric.", "The remaining notes are on the crystal's structure and ground state.", "The crystal lies 27 meV per atom above another structure of this formula, one from the Materials Project in space group C2/c."]}, "run_times": {"this_property": ["r²SCAN single point, 2 runs (11 atoms): 7 s (4×4×4 k-mesh) and 10 s (336 k-points) on 4 vCPUs (AMD EPYC).", "r²SCAN single point with band energies, 3 runs (11 atoms, 4×4×4 k-mesh): from 7 s (bands at 15 k-points) to 10 s (bands at 52 k-points) on 4 vCPUs (AMD EPYC), summing to 24 s.", "r²SCAN+SOC single point with band energies, 2 runs (11 atoms, 4×4×4 k-mesh): 10 s (bands at 42 k-points) and 30 s (bands at 63 k-points) on 16 vCPUs (AMD EPYC).", "r²SCAN+SOC single point with band energies (11 atoms, 4×4×4 k-mesh, bands at 7 k-points): 15 s on 4 vCPUs (AMD EPYC).", "Gaussian-process model of a hybrid's correction to the bands, 3 runs: 1 to 2 s each on 4 vCPUs (AMD EPYC), summing to 4 s.", "HSE06+SOC single point with band energies, 2 runs (11 atoms, 3×3×3 k-mesh, light settings): 84 s (bands at 13 k-points) and 1.7 min (bands at 18 k-points) on 16 vCPUs (AMD EPYC).", "BoltzTraP2, band interpolation and Boltzmann transport (11 atoms, 12 bands, 65 irreducible k-points): 4 s on 4 vCPUs (AMD EPYC).", "BoltzTraP2, band interpolation and search for valleys (11 atoms, 12 bands, 65 irreducible k-points): 2 s on 4 vCPUs (AMD EPYC).", "Together these used 64 vCPU-minutes."]}}